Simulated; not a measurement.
{"formula": "Ti3Nb3Al2", "space_group": "Pmmm", "property": "orbital make-up of the electronic states", "method": {"name": "r²SCAN, with Löwdin's projections of the states", "program": "our DFT code", "known_error": "In our tests on 61 crystals, our DFT code and VASP agreed within 0.05 eV on a centre and 1 point on a share nine times in ten, but another choice of orbitals often changes a share by 10 to 60% of itself, and typically moves a centre by 0.1 eV, or by 0.3 for an early metal's d and 0.7 for a metal's p."}, "notes": ["Our DFT code projects the states on free atoms' orbitals, made orthogonal by Löwdin's method, and our own script averages over energy, so counts and shares are approximate.", "A shell's centre is the mean energy of the middle 80% of its filled states, over all its element's atoms, and its marks are the means around their 10% and 90% points. Its count includes its share of the bonds, so a formally empty shell has one too.", "Energies are from the Fermi level, and states are counted down to −17 eV. A shell may have gaps between its marks, so its centre is a mean and needn't be a level. Weight in a distant band can pull a mark far out, and the centre too.", "Densities of states are of both spins, and are converged to about 5%, except beside narrow peaks and in dips. Those at the Fermi level are averaged over about 0.1 eV, so beside a steep edge they take in its tail.", "The rest of the states lies in shells that aren't named, such as most elements' outer s, or in no orbital, as between the atoms. Most metals' empty p shells aren't projected on, so their neighbours' counts and shares take in part of that weight."], "caution": "The crystal's structure or ground state is in some doubt; see the notes after the results.", "structure": {"cell": {"a": 4.212, "b": 4.449, "c": 7.229}, "sites": [["Ti", "1a", 0, 0, 0], ["Ti", "1c", 0, 0, 0.5], ["Ti", "1f", 0.5, 0.5, 0], ["Nb", "1h", 0.5, 0.5, 0.5], ["Nb", "2r", 0, 0.5, 0.2491], ["Al", "2s", 0.5, 0, 0.2474]], "relaxed_in": "r²SCAN", "starting_structure": "a calculated one from the Alexandria database"}, "values": {"filled_shells": {"Ti 3d": {"electrons_per_atom": 2.8, "centre_eV": -1.32, "lower_mark_eV": -3.3, "upper_mark_eV": -0.3}, "Nb 4d": {"electrons_per_atom": 4.4, "centre_eV": -1.66, "lower_mark_eV": -3.6, "upper_mark_eV": -0.4}, "Al 3p": {"electrons_per_atom": 2.5, "centre_eV": -2.35, "lower_mark_eV": -4.4, "upper_mark_eV": -0.6}}, "states_at_the_fermi_level_per_eV_per_atom": 0.78, "mean_states_per_eV_per_atom_in_ranges_from_the_fermi_level": {"−1.5 to 0 eV": 1.18, "−0.3 to 0 eV": 1.04, "0 to 0.3 eV": 0.72, "0 to 1.5 eV": 0.74}, "shares_at_the_fermi_level_percent": {"Ti 3d": 43, "Nb 4d": 38, "Al 3p": 10, "the rest": 9}, "states_at_the_fermi_level_per_eV_per_atom_of_its_element": {"Ti 3d": 0.9, "Nb 4d": 0.78, "Al 3p": 0.32}}, "ground_state": {"method": "r²SCAN", "program": "our DFT code", "energy_above_hull_meV_per_atom": 30, "magnetic_order": "ferrimagnetic", "kind_of_order_is_decided_in_this_method": false}, "notes_on_the_results": {"notes": ["Within 1.5 eV of the Fermi level the density of states, per eV and atom and averaged over about 0.1 eV, is highest (1.36) at the lower end of that range. Within 1.5 eV of the Fermi level it is lowest (0.57) at +1.05 eV.", "The remaining notes are on the crystal's structure and ground state.", "DFT often gives a metal weak moments that the real one lacks, so this one's may not be real."]}, "run_times": {"this_property": ["Our DFT code, r²SCAN single point with density of states (8 atoms, 360 k-points, 2,160-point k-mesh for the density of states, spin-polarised): 45 s on 16 vCPUs (AMD EPYC)."]}}